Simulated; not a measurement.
{"formula": "Eu2(C2O4)(HPO3)2·4H2O", "space_group": "P-1", "property": "refractive index and optical absorption", "method": {"name": "r²SCAN by independent particles, moved to HSE06's gap, without excitons, local fields, phonons or spin–orbit coupling", "program": "dft", "known_error": "We have no test on magnets, and in our tests on 54 other crystals with direct gaps over 1.2 eV, it missed the refractive index measured below the gap by 3% on average."}, "notes": ["Spin–orbit coupling, which is left out, splits a partly filled f shell, and may change the gap and this spectrum markedly.", "The onsets share the error of HSE06's gap. We have no test on trivalent europium, whose empty 4f level may set the gap, and in our tests on three chalcogenides of divalent europium, whose gaps start from 4f levels, HSE06 was 1 to 1.5 eV narrower than the measured gap.", "Coordinates of k are in the reciprocal axes of the conventional cell.", "The remaining notes are on the crystal's structure and ground state.", "r²SCAN puts Eu's filled 4f levels too high, which narrows the gap of a compound of divalent Eu or closes it, and its volume can be 5% too small. It also binds trivalent Eu too weakly, by about 0.6 eV for each Eu atom beyond its usual error, in our test against measurement.", "Beside the open 4f shell of trivalent Ce, Eu or Yb, the gap in r²SCAN usually opens at the 4f levels, and was 4 to 8 times too narrow in our tests on five oxides.", "r²SCAN can choose the wrong magnetic order, or give one to a crystal that really has none."], "caution": "Some of these results are doubtful; see the notes after them.", "structure": {"cell": {"a": 6.562, "b": 6.962, "c": 7.596, "alpha": 110.26, "beta": 94.99, "gamma": 90.3}, "sites": [["Eu", "2i", 0.129, 0.2217, 0.4356], ["H", "2i", 0.1775, 0.5174, 0.8258], ["H", "2i", 0.2855, 0.3292, 0.8654], ["H", "2i", 0.3849, 0.7084, 0.2947], ["H", "2i", 0.5552, 0.1604, 0.9413], ["H", "2i", 0.5356, 0.7606, 0.8668], ["C", "2i", 0.0712, 0.9127, -0.0005], ["P", "2i", 0.328, 0.742, 0.4755], ["O", "2i", 0.0686, 0.7642, 0.8472], ["O", "2i", 0.1791, 0.932, 0.149], ["O", "2i", 0.1787, 0.5673, 0.4641], ["O", "2i", 0.1999, 0.936, 0.5339], ["O", "2i", 0.2053, 0.3722, 0.7708], ["O", "2i", 0.4349, 0.2215, 1.0008], ["O", "2i", 0.4775, 0.2385, 0.3951]], "relaxed_in": "r²SCAN", "starting_structure": "a measured one from the Crystallography Open Database"}, "values": {"refractive_index_at_long_wavelengths": 1.6, "electronic_permittivity": 2.57, "refractive_index_at_589_nm": 1.64, "refractive_index_at_589_nm_by_polarisation": {"at 43° from b": 1.57, "at 48° from b": 1.64, "at 47° from c": 1.69}, "birefringence_at_long_wavelengths": 0.105, "birefringence_at_589_nm": 0.119, "abbe_number": 21, "onset_of_direct_absorption_at_1_per_μm_eV": 3.3, "onset_above_band_gap_eV": 0.03, "onset_of_direct_absorption_at_10_per_μm_eV": 3.45, "direct_absorption_at_589_nm_per_μm": 0, "efficiency_of_an_ideal_solar_cell_0.5_μm_thick_by_direct_absorption_percent": 2.2}, "ground_state": {"method": "r²SCAN", "program": "dft", "energy_above_hull_meV_per_atom": 108, "magnetic_order": "ferromagnetic", "kind_of_order_is_decided_in_this_method": false}, "notes_on_the_results": {"notes": ["Every transition is moved up by 2.74 eV, which makes the least direct gap 3.29 eV, as in HSE06. That is also its band gap, to within 0.02 eV.", "The transition across r²SCAN's least direct gap, at the zone-boundary point k = (0, 0.5, −0.5), is forbidden or nearly so: its Kane energy 2|p|²/m is under 0.01 eV. No transition at that point up to 3.0 eV higher has a mean Kane energy of 1 eV.", "Some polarisation reaches 1 per μm at 3.29 eV, and at 3.41 eV all of them do, a spread of 0.12 eV. The first polarisation lies at 18° from c and the last at 33° from a, 79° apart.", "Up to 10 eV, the mean ε₂, smoothed, has peaks of 1.2 at 3.5 eV, 0.66 at 4.2 eV, 0.32 at 5.1 eV and 0.90 at 8.6 eV.", "The shift exceeds the gap that it corrects, so the strength of the absorption near the edge is uncertain. Where that absorption is strong, the index is uncertain too, even at long wavelengths. In a magnet one shift for all transitions is crude, and those within an ion's own shell, which colour many such crystals, are missing. Local fields, which are strong in a molecule or a molecular ion, would lower the index most along its bonds, and can halve the birefringence, though they hardly changed a carbonate's. r²SCAN misplaces the f levels of Eu, so the transitions from or to them are unreliable.", "The remaining notes are on the crystal's structure and ground state.", "Its Eu has a moment of about 6 μB, which marks it as trivalent, or nearly so. The real trivalent ion has no moment in its ground state, since its orbital moment, which is left out here, cancels its spin. r²SCAN also puts its one empty majority-spin 4f level at or just above the Fermi level, which closes any real gap or makes it far too narrow.", "The magnetic order is undecided, since the lowest states are too close to rank with confidence.", "The gap depends on the order: in r²SCAN and on the same k-points, another state, with opposed spins and no net moment, has a gap that is 0.07 eV wider."]}, "run_times": {"this_property": ["HSE06 single point with band energies (30 atoms, 24 k-points, bands at 6 k-points, spin-polarised): 97 s on 16 vCPUs (AMD EPYC).", "r²SCAN single point with independent-particle optics, 2 runs (30 atoms, 144 k-points, spin-polarised): 3.1 min (1 k-point for the optics, 61 empty bands) and 21 min (101 empty bands) on 16 vCPUs (AMD EPYC).", "Together these used 6.9 vCPU-hours."]}}